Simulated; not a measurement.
{"formula": "AgAlP2S6", "space_group": "Fdd2", "property": "point defect", "of": {"defect": "Ag vacancy"}, "method": {"name": "r²SCAN supercell at one k-point, searched from several starting structures in PBEsol, corrected for its size, and set against HSE06's band edges", "program": "VASP 6.6.1, with our DFT code for the band edges and the permittivity, and pydefect 0.10.1 for the correction"}, "notes": ["Charges from +3 to −1 were calculated, in a supercell of 60 atoms whose images lie 10.8 Å apart. There, at one mean-value k-point, away from Γ, VASP relaxed eleven defect structures with PBEsol, and then, with r²SCAN, the best at each charge that the defect held. A relaxation stops, often at its first step in the second functional, once it is predicted to gain under 4 meV more in the first or 8 meV in the second, and that gain is counted. One that runs out of steps may have up to 50 meV left. The size correction (after Kumagai and Oba) uses a static permittivity of 7.4 to 12.9 by axis.", "The remaining notes are on the crystal's structure and ground state.", "r²SCAN puts Cu's and Ag's filled d levels too high, so such a compound's gap is typically 0.6 to 1.1 eV too narrow, and can close."], "caution": "Some of these results are doubtful; see the notes after them.", "values": {"stable_charges": null, "transition_levels": null, "formation_energy_with_fermi_level_at_valence_band_top_eV": null, "formation_energy_with_fermi_level_in_mid_gap_eV": null}, "structure": {"cell": {"a": 7.941, "b": 10.835, "c": 20.786}, "sites": [["Ag", "8a", 0, 0, 0], ["Al", "8a", 0, 0, 0.3304], ["P", "16b", 0.1132, 0.4408, 0.671], ["S", "16b", 0.0054, 0.2762, 0.8421], ["S", "16b", 0.0205, 0.2442, 0.5043], ["S", "16b", 0.0297, 0.265, 0.6643]], "relaxed_in": "r²SCAN", "starting_structure": "a guess, made by putting other elements into another crystal's structure, and relaxing or resizing it with learned potentials"}, "ground_state": {"method": "r²SCAN", "program": "our DFT code", "energy_above_hull_meV_per_atom": 0, "magnetic_order": "none"}, "notes_on_the_results": {"notes": ["The band edges are HSE06's, by our DFT code, 3.2 eV apart. Aligned by the mean electrostatic potential, HSE06's valence-band top lies 0.50 eV below r²SCAN's, and its conduction-band bottom 0.20 eV above r²SCAN's, whose gap is 2.46 eV with the supercell's settings. Unless it is said below, a deep level stays put while those edges move, so its depth changes by that edge's shift.", "The defect's levels aren't settled, since at a charge of +3 the whole cell rearranged. Started from the same rearrangement, the perfect supercell gains nothing that matters in PBEsol, so the rearrangement is the defect's own, and reaches too far for this cell.", "The study goes on without counting those runs of the defect, so none of the numbers below is settled. That leaves no calculated state at a charge of +3, though one there may be stable. It may lie far lower, so any formation energy below may be far too high, and any charge beyond those that were calculated is a guess. As the Fermi level rises through the gap, the defect's charge goes from 0 to −1. (0/−1) lies 0.62 eV above the valence-band top and 2.54 eV below the conduction-band bottom: its hole traps itself on a single Ag (one with 6 S neighbours). That comes from the closed shell's own orbital, counted from the band edge, which avoids the self-interaction that spreads such a carrier. This level moves with that edge, so HSE06's shift is no part of its depth. In our tests a carrier that spreads this far over its neighbours came out 0.2 to 0.3 eV too deep in a cell of the usual size.", "At a charge of −1, its 6 nearest S (at first 2.78 to 2.85 Å away) move about 0.05 Å outwards. At a charge of 0 the defect has the trapped hole. 42% of its orbital is on one Ag, with 42% in all on four S nearby. The Ag's 6 bonds to S, of 2.76 to 2.88 Å, change by between −0.28 and +0.13 Å.", "Formation energy, not settled: −0.38 eV with the Fermi level in mid-gap (0.59 eV at the valence-band top and −1.96 eV at the conduction-band bottom), under the conditions of growth that favour the defect most, with a chemical potential, counted from the element at 0 K, of −0.45 eV for Ag, in equilibrium with solid AlPS₄ from the Materials Project, solid P₄S₇ from the Materials Project and solid P₄S₉ from the Materials Project. Under the conditions that favour it least, it costs 0.27 eV more. Where the energy is below zero, the defect would form until it had moved the Fermi level.", "At a charge of 0 the defect can capture an electron from the conduction-band bottom, which frees 2.54 eV. Its luminescence isn't settled, since its levels aren't, so these numbers are only for information. The atoms then move, by 5.3 amu^½ Å in mass-weighted distance, and give 0.58 eV to phonons, so the emission peaks at 1.96 eV. Of that relaxation, 0.16 eV is the correction for the cell's size, mostly for the ions' polarisation beyond it. The motion and its forces are only those within the cell. By the forces that set off that motion, the phonons' mean energy is 32 meV, and so the Huang–Rhys factor is 18. That makes the band 0.32 eV wide at half its height in the cold, and 0.43 eV at 300 K. The two states' parabolas cross 1.7 eV up, which is the classical barrier to capture without light. Any error in HSE06's gap passes into these energies.", "At a charge of +3 at least one starting structure didn't settle, or rearranged the whole cell, and is left out.", "The remaining notes are on the crystal's structure and ground state.", "Only estimates put some other structures of this formula higher, so one may still be lower. They rest on stored DFT results in our DFT code's r²SCAN+rVV10, shifted by a fit to the scale of our DFT code's r²SCAN. Only the shift depends on structures that a learned potential relaxed."], "on_the_method": {"known_error": "This sort of defect wasn't checked systematically, but donors' levels deeper than 0.1 eV were 0.4 eV from measured ones on average, and anion vacancies' 0.6 eV; formation energies were 0.5 eV off for Schottky and Frenkel pairs, nearly all in halides, and a like calculation of neutral oxygen vacancies was 0.8 eV off."}}, "run_times": {"this_property": ["Our DFT code, r²SCAN single point (20 atoms, 32 k-points): 20 s on 4 vCPUs (Intel Xeon).", "Our DFT code, HSE06 single point with band energies (20 atoms, 32 k-points, bands at 1 k-point): 3.0 min on 16 vCPUs (Intel Xeon).", "Our DFT code, r²SCAN single point with band energies (20 atoms, 63 k-points, bands at 4 k-points): 21 s on 4 vCPUs (Intel Xeon).", "Our DFT code, r²SCAN DFPT Γ-point phonons, permittivity and Born charges with their ground state (20 atoms, 32 k-points, further k-points of its own for the field's response): 69 s on 16 vCPUs (Intel Xeon).", "pydefect, finite-size charge corrections, 25 runs: 2 to 5 s each on 4 vCPUs (AMD EPYC), summing to 84 s.", "Its runs, timed or not, include those on the perfect crystal, and any on an element, but not those behind its hull of competing phases."]}}